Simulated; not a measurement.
{"material": "amorphous Mg₀.₆Y₀.₄O₁.₂ on GaN", "family": "amorphous insulators on GaN and silicon carbide", "design": {"channel": "GaN", "host": "Mg", "guest": "Y", "share": 0.4, "nitrogen": 0}, "what": "one periodic stack of amorphous Mg₀.₆Y₀.₄O₁.₂ and GaN(0001), with two interfaces", "formula": "Ga120Mg33Y22H18N120O75", "method": "Quenched from the melt with the learned potential PET-MAD, and partly relaxed in r²SCAN with the channel's inner planes held. The barriers use this stack's line-up, HSE06 edges for the channel, and dielectric-dependent PBE0 edges for the vibrating glass. The channel is two mirrored halves, whose backs are capped with hydrogen and face each other across a gap.", "check_against_measurements": {"summary": "Barriers for holes were compared with 18 photoemission values from three groups, mostly of simple oxides on GaN. A change of insulator within one group's values was 0.63 eV off, against 1.03 eV for predicting no change, but among the metal oxides alone it was hardly better than predicting no change. Barriers for electrons failed the same check (1.6 eV off, no better than no change), and oxynitrides, the interface's own dipole and the other properties are unchecked.", "properties": {"barrier for holes": {"bar": "missed, with an error in a change of 0.63 eV, where 0.5 was allowed and predicting no change gives 1.03", "least_change_taken_as_resolved": "0.65 eV"}}, "failed": {"barrier for electrons": "an error in a change of 1.63 eV, against a bar of 0.50 and 1.60 for predicting no change"}}, "caveats": ["The hybrid's gaps of these glasses can miss those of real films by about 2 eV either way. Silica's is 9.9 eV against a measured 8.9 (Afanas'ev and Stesmans, 2000), and MgO's barriers on GaN are 2.3 eV for holes and 0.1 for electrons, against a measured 1.2 and 2.8 (Supardan and colleagues, 2019)."], "why_null": "On GaN, this method put the conduction edge about 3 eV too low for MgO, and 1.5 eV too high for an oxide of Al and Ti, so it gives no barrier for electrons for insulators like those.", "caution": "Some of these results are doubtful; see the notes after them.", "against_photoemission": "This very pair wasn't compared. In the check's MgO on GaN, the insulator's conduction edge over the channel's valence edge is 2.91 eV below one group's measured value, and the barrier for holes is 1.12 eV above one group's measured value. This design may miss by another amount.", "quench_ps": 13.8, "barriers_ev": {"electrons": null, "holes": 1.944}, "r2scan_gap_at_one_k_point_ev": 2.395, "largest_force_left_ev_angstrom": 0.027, "structure_from_learned_potential": {"lattice_angstrom": [[9.567, 5.524, 0.0], [-9.567, 5.524, 0.0], [0.0, 0.0, 47.027]], "sites_fractional": [["Ga", 0.0043, 0.5038, 0.5983], ["Ga", 0.1762, 0.839, 0.5961], ["Ga", 0.0096, 0.0076, 0.5947], ["Ga", 0.1718, 0.3368, 0.5975], ["Ga", 0.3323, 0.6653, 0.5945], ["Ga", 0.342, 0.1719, 0.5972], ["Ga", 0.5072, 0.5048, 0.5969], ["Ga", 0.6691, 0.8357, 0.5951], ["Ga", 0.5096, 0.0074, 0.5961], ["Ga", 0.6763, 0.3436, 0.5969], ["Ga", 0.8425, 0.6741, 0.5984], ["Ga", 0.8429, 0.1716, 0.5957], ["N", 0.1685, 0.6696, 0.5823], ["N", 0.342, 0.0059, 0.5829], ["N", 0.1763, 0.1725, 0.5825], ["N", 0.3402, 0.5025, 0.5826], ["N", 0.5019, 0.836, 0.5827], ["N", 0.5073, 0.3381, 0.5834], ["N", 0.6744, 0.6707, 0.5834], ["N", 0.8383, 0.002, 0.5823], ["N", 0.6753, 0.1752, 0.5832], ["N", 0.8398, 0.508, 0.5833], ["N", 0.0073, 0.8379, 0.5832], ["N", 0.0073, 0.3395, 0.5831], ["Ga", 0.1661, 0.6666, 0.5413], ["Ga", 0.3343, 0.0009, 0.5415], ["Ga", 0.1683, 0.168, 0.5413], ["Ga", 0.334, 0.4997, 0.5414], ["Ga", 0.4999, 0.8337, 0.5412], ["Ga", 0.501, 0.3339, 0.5417], ["Ga", 0.6679, 0.6667, 0.5417], ["Ga", 0.834, 0.0004, 0.541], ["Ga", 0.6678, 0.1681, 0.5415], ["Ga", 0.8345, 0.5014, 0.5419], ["Ga", 0.0005, 0.8331, 0.5416], ["Ga", 0.0015, 0.3348, 0.5418], ["N", 0.0, 0.5, 0.5278], ["N", 0.1667, 0.8333, 0.5278], ["N", 0.0, 0.0, 0.5278], ["N", 0.1667, 0.3333, 0.5278], ["N", 0.3333, 0.6667, 0.5278], ["N", 0.3333, 0.1667, 0.5278], ["N", 0.5, 0.5, 0.5278], ["N", 0.6667, 0.8333, 0.5278], ["N", 0.5, 0.0, 0.5278], ["N", 0.6667, 0.3333, 0.5278], ["N", 0.8333, 0.6667, 0.5278], ["N", 0.8333, 0.1667, 0.5278], ["Ga", 0.0, 0.5, 0.4862], ["Ga", 0.1667, 0.8333, 0.4862], ["Ga", 0.0, 0.0, 0.4862], ["Ga", 0.1667, 0.3333, 0.4862], ["Ga", 0.3333, 0.6667, 0.4862], ["Ga", 0.3333, 0.1667, 0.4862], ["Ga", 0.5, 0.5, 0.4862], ["Ga", 0.6667, 0.8333, 0.4862], ["Ga", 0.5, 0.0, 0.4862], ["Ga", 0.6667, 0.3333, 0.4862], ["Ga", 0.8333, 0.6667, 0.4862], ["Ga", 0.8333, 0.1667, 0.4862], ["N", 0.1667, 0.6667, 0.4726], ["N", 0.3333, 1.0, 0.4726], ["N", 0.1667, 0.1667, 0.4726], ["N", 0.3333, 0.5, 0.4726], ["N", 0.5, 0.8333, 0.4726], ["N", 0.5, 0.3333, 0.4726], ["N", 0.6667, 0.6667, 0.4726], ["N", 0.8333, 1.0, 0.4726], ["N", 0.6667, 0.1667, 0.4726], ["N", 0.8333, 0.5, 0.4726], ["N", 0.0, 0.8333, 0.4726], ["N", 1.0, 0.3333, 0.4726], ["Ga", 0.1667, 0.6667, 0.4309], ["Ga", 0.3333, 1.0, 0.4309], ["Ga", 0.1667, 0.1667, 0.4309], ["Ga", 0.3333, 0.5, 0.4309], ["Ga", 0.5, 0.8333, 0.4309], ["Ga", 0.5, 0.3333, 0.4309], ["Ga", 0.6667, 0.6667, 0.4309], ["Ga", 0.8333, 1.0, 0.4309], ["Ga", 0.6667, 0.1667, 0.4309], ["Ga", 0.8333, 0.5, 0.4309], ["Ga", 0.0, 0.8333, 0.4309], ["Ga", 1.0, 0.3333, 0.4309], ["N", 0.0, 0.5, 0.4173], ["N", 0.1667, 0.8333, 0.4173], ["N", 0.0, 0.0, 0.4173], ["N", 0.1667, 0.3333, 0.4173], ["N", 0.3333, 0.6667, 0.4173], ["N", 0.3333, 0.1667, 0.4173], ["N", 0.5, 0.5, 0.4173], ["N", 0.6667, 0.8333, 0.4173], ["N", 0.5, 0.0, 0.4173], ["N", 0.6667, 0.3333, 0.4173], ["N", 0.8333, 0.6667, 0.4173], ["N", 0.8333, 0.1667, 0.4173], ["Ga", 0.0, 0.5, 0.3757], ["Ga", 0.1667, 0.8333, 0.3757], ["Ga", 0.0, 0.0, 0.3757], ["Ga", 0.1667, 0.3333, 0.3757], ["Ga", 0.3333, 0.6667, 0.3757], ["Ga", 0.3333, 0.1667, 0.3757], ["Ga", 0.5, 0.5, 0.3757], ["Ga", 0.6667, 0.8333, 0.3757], ["Ga", 0.5, 0.0, 0.3757], ["Ga", 0.6667, 0.3333, 0.3757], ["Ga", 0.8333, 0.6667, 0.3757], ["Ga", 0.8333, 0.1667, 0.3757], ["N", 0.1667, 0.6667, 0.3621], ["N", 0.3333, 1.0, 0.3621], ["N", 0.1667, 0.1667, 0.3621], ["N", 0.3333, 0.5, 0.3621], ["N", 0.5, 0.8333, 0.3621], ["N", 0.5, 0.3333, 0.3621], ["N", 0.6667, 0.6667, 0.3621], ["N", 0.8333, 1.0, 0.3621], ["N", 0.6667, 0.1667, 0.3621], ["N", 0.8333, 0.5, 0.3621], ["N", 0.0, 0.8333, 0.3621], ["N", 1.0, 0.3333, 0.3621], ["H", 0.3333, 1.0, 0.3404], ["H", 0.1667, 0.1667, 0.3404], ["H", 0.3333, 0.5, 0.3404], ["H", 0.5, 0.8333, 0.3404], ["H", 0.6667, 0.6667, 0.3404], ["H", 0.6667, 0.1667, 0.3404], ["H", 0.8333, 0.5, 0.3404], ["H", 0.0, 0.8333, 0.3404], ["H", 1.0, 0.3333, 0.3404], ["Ga", 0.9944, 0.4941, 0.0006], ["Ga", 0.1579, 0.8263, 0.9999], ["Ga", 0.9965, 0.995, 0.9999], ["Ga", 0.1623, 0.3259, 0.0009], ["Ga", 0.3331, 0.6649, 0.0004], ["Ga", 0.3307, 0.1577, 0.0006], ["Ga", 0.4931, 0.4926, 0.9968], ["Ga", 0.6648, 0.8246, 0.0015], ["Ga", 0.4928, 0.9936, 0.0017], ["Ga", 0.6599, 0.3275, 0.9974], ["Ga", 0.8232, 0.6555, 0.9988], ["Ga", 0.8302, 0.1609, 0.9997], ["N", 0.1621, 0.6611, 0.0135], ["N", 0.3254, 0.9905, 0.0146], ["N", 0.1638, 0.1604, 0.0137], ["N", 0.3299, 0.4952, 0.013], ["N", 0.4996, 0.83, 0.0143], ["N", 0.496, 0.3284, 0.0129], ["N", 0.6586, 0.6549, 0.0135], ["N", 0.831, 0.9959, 0.014], ["N", 0.6629, 0.1629, 0.0129], ["N", 0.8269, 0.4923, 0.0129], ["N", 0.9902, 0.8243, 0.0132], ["N", 0.996, 0.3279, 0.0136], ["Ga", 0.1663, 0.6663, 0.055], ["Ga", 0.3321, 0.9988, 0.0557], ["Ga", 0.1664, 0.1657, 0.0552], ["Ga", 0.334, 0.4996, 0.0547], ["Ga", 0.5, 0.8328, 0.0555], ["Ga", 0.5002, 0.3335, 0.0544], ["Ga", 0.6655, 0.6642, 0.0549], ["Ga", 0.8335, 0.9999, 0.0553], ["Ga", 0.6667, 0.1672, 0.0547], ["Ga", 0.832, 0.4989, 0.0547], ["Ga", 0.9985, 0.832, 0.0548], ["Ga", 0.9996, 0.3327, 0.0552], ["N", 0.0, 0.5, 0.0688], ["N", 0.1667, 0.8333, 0.0688], ["N", 0.0, 0.0, 0.0688], ["N", 0.1667, 0.3333, 0.0688], ["N", 0.3333, 0.6667, 0.0688], ["N", 0.3333, 0.1667, 0.0688], ["N", 0.5, 0.5, 0.0688], ["N", 0.6667, 0.8333, 0.0688], ["N", 0.5, 0.0, 0.0688], ["N", 0.6667, 0.3333, 0.0688], ["N", 0.8333, 0.6667, 0.0688], ["N", 0.8333, 0.1667, 0.0688], ["Ga", 0.0, 0.5, 0.1105], ["Ga", 0.1667, 0.8333, 0.1105], ["Ga", 0.0, 0.0, 0.1105], ["Ga", 0.1667, 0.3333, 0.1105], ["Ga", 0.3333, 0.6667, 0.1105], ["Ga", 0.3333, 0.1667, 0.1105], ["Ga", 0.5, 0.5, 0.1105], ["Ga", 0.6667, 0.8333, 0.1105], ["Ga", 0.5, 0.0, 0.1105], ["Ga", 0.6667, 0.3333, 0.1105], ["Ga", 0.8333, 0.6667, 0.1105], ["Ga", 0.8333, 0.1667, 0.1105], ["N", 0.1667, 0.6667, 0.1241], ["N", 0.3333, 1.0, 0.1241], ["N", 0.1667, 0.1667, 0.1241], ["N", 0.3333, 0.5, 0.1241], ["N", 0.5, 0.8333, 0.1241], ["N", 0.5, 0.3333, 0.1241], ["N", 0.6667, 0.6667, 0.1241], ["N", 0.8333, 1.0, 0.1241], ["N", 0.6667, 0.1667, 0.1241], ["N", 0.8333, 0.5, 0.1241], ["N", 0.0, 0.8333, 0.1241], ["N", 1.0, 0.3333, 0.1241], ["Ga", 0.1667, 0.6667, 0.1657], ["Ga", 0.3333, 1.0, 0.1657], ["Ga", 0.1667, 0.1667, 0.1657], ["Ga", 0.3333, 0.5, 0.1657], ["Ga", 0.5, 0.8333, 0.1657], ["Ga", 0.5, 0.3333, 0.1657], ["Ga", 0.6667, 0.6667, 0.1657], ["Ga", 0.8333, 1.0, 0.1657], ["Ga", 0.6667, 0.1667, 0.1657], ["Ga", 0.8333, 0.5, 0.1657], ["Ga", 0.0, 0.8333, 0.1657], ["Ga", 1.0, 0.3333, 0.1657], ["N", 0.0, 0.5, 0.1793], ["N", 0.1667, 0.8333, 0.1793], ["N", 0.0, 0.0, 0.1793], ["N", 0.1667, 0.3333, 0.1793], ["N", 0.3333, 0.6667, 0.1793], ["N", 0.3333, 0.1667, 0.1793], ["N", 0.5, 0.5, 0.1793], ["N", 0.6667, 0.8333, 0.1793], ["N", 0.5, 0.0, 0.1793], ["N", 0.6667, 0.3333, 0.1793], ["N", 0.8333, 0.6667, 0.1793], ["N", 0.8333, 0.1667, 0.1793], ["Ga", 0.0, 0.5, 0.2209], ["Ga", 0.1667, 0.8333, 0.2209], ["Ga", 0.0, 0.0, 0.2209], ["Ga", 0.1667, 0.3333, 0.2209], ["Ga", 0.3333, 0.6667, 0.2209], ["Ga", 0.3333, 0.1667, 0.2209], ["Ga", 0.5, 0.5, 0.2209], ["Ga", 0.6667, 0.8333, 0.2209], ["Ga", 0.5, 0.0, 0.2209], ["Ga", 0.6667, 0.3333, 0.2209], ["Ga", 0.8333, 0.6667, 0.2209], ["Ga", 0.8333, 0.1667, 0.2209], ["N", 0.1667, 0.6667, 0.2345], ["N", 0.3333, 1.0, 0.2345], ["N", 0.1667, 0.1667, 0.2345], ["N", 0.3333, 0.5, 0.2345], ["N", 0.5, 0.8333, 0.2345], ["N", 0.5, 0.3333, 0.2345], ["N", 0.6667, 0.6667, 0.2345], ["N", 0.8333, 1.0, 0.2345], ["N", 0.6667, 0.1667, 0.2345], ["N", 0.8333, 0.5, 0.2345], ["N", 0.0, 0.8333, 0.2345], ["N", 1.0, 0.3333, 0.2345], ["H", 0.3333, 1.0, 0.2562], ["H", 0.1667, 0.1667, 0.2562], ["H", 0.3333, 0.5, 0.2562], ["H", 0.5, 0.8333, 0.2562], ["H", 0.6667, 0.6667, 0.2562], ["H", 0.6667, 0.1667, 0.2562], ["H", 0.8333, 0.5, 0.2562], ["H", 0.0, 0.8333, 0.2562], ["H", 1.0, 0.3333, 0.2562], ["O", 0.3307, 0.334, 0.6854], ["Y", 0.821, 0.8011, 0.8784], ["O", 0.1904, 0.8521, 0.6357], ["Mg", 0.7645, 0.5694, 0.8051], ["O", 0.8, 0.9692, 0.9073], ["O", 0.0035, 0.5213, 0.6366], ["O", 0.2026, 0.9108, 0.8443], ["O", 0.6742, 0.5549, 0.767], ["Mg", 0.3208, 0.156, 0.8909], ["O", 0.8328, 0.4593, 0.9058], ["O", 0.5912, 0.3956, 0.8194], ["O", 0.8366, 0.706, 0.8385], ["Mg", 0.8662, 0.8747, 0.8119], ["O", 0.9976, 0.991, 0.9605], ["Y", 0.8411, 0.6078, 0.7331], ["Y", 0.6871, 0.2478, 0.8119], ["O", 0.0404, 0.6459, 0.6886], ["Y", 0.1934, 0.8508, 0.7107], ["O", 0.3196, 0.6552, 0.6338], ["O", 0.7387, 0.9043, 0.8468], ["O", 0.6563, 0.1466, 0.914], ["O", 0.4762, 0.4691, 0.9574], ["O", 0.5246, 0.0116, 0.6357], ["O", 0.9671, 0.8271, 0.9122], ["Y", 0.1681, 0.5005, 0.9399], ["Mg", 0.3603, 0.9401, 0.8164], ["O", 0.1515, 0.0111, 0.6839], ["Mg", 0.1619, 0.9897, 0.9388], ["O", 0.9852, 0.4842, 0.9605], ["Y", 0.5188, 0.347, 0.6656], ["O", 0.3462, 0.3486, 0.7446], ["Mg", 0.0154, 0.4719, 0.7101], ["O", 0.6547, 0.3231, 0.9576], ["O", 0.3311, 0.1437, 0.9615], ["O", 0.5182, 0.5127, 0.6365], ["O", 0.4707, 0.6643, 0.7391], ["O", 0.6618, 0.8408, 0.6347], ["Mg", 0.7105, 0.0314, 0.7706], ["Mg", 0.1518, 0.3132, 0.7492], ["O", 0.7343, 0.2382, 0.8573], ["Mg", 0.6658, 0.2961, 0.8912], ["Y", 0.6802, 0.6938, 0.6657], ["O", 0.0047, 0.3354, 0.9111], ["Mg", 0.8675, 0.5389, 0.6609], ["Y", 0.6669, 0.0215, 0.876], ["Y", 0.0501, 0.7076, 0.8232], ["O", 0.6946, 0.3636, 0.6371], ["Mg", 0.3736, 0.4952, 0.7136], ["O", 0.2942, 0.0455, 0.7378], ["Mg", 0.0372, 0.8703, 0.6514], ["Y", 0.5506, 0.8196, 0.8193], ["O", 0.5285, 0.1719, 0.686], ["Mg", 0.8448, 0.9963, 0.648], ["O", 0.8184, 0.9019, 0.6845], ["Mg", 0.269, 0.183, 0.7159], ["O", 0.2493, 0.7257, 0.8041], ["O", 0.827, 0.3286, 0.6967], ["Y", 0.4956, 0.8341, 0.7127], ["Mg", 0.4459, 0.0294, 0.7588], ["O", 0.4771, 0.985, 0.9622], ["O", 0.7127, 0.5368, 0.6904], ["Mg", 0.3438, 0.5041, 0.652], ["O", 0.1603, 0.3182, 0.9609], ["Mg", 0.6587, 0.2191, 0.7213], ["Y", 0.4747, 0.3269, 0.7762], ["Mg", 0.8362, 0.8228, 0.9443], ["O", 0.4715, 0.9219, 0.8495], ["Mg", 0.8197, 0.315, 0.9394], ["O", 0.9933, 0.8273, 0.7302], ["O", 0.1296, 0.6143, 0.8564], ["Mg", 0.3124, 0.8275, 0.9432], ["Mg", 0.1714, 0.6783, 0.6536], ["O", 0.5109, 0.3212, 0.9013], ["Mg", 0.9536, 0.4118, 0.7794], ["O", 0.6792, 0.82, 0.9627], ["O", 0.8788, 0.4751, 0.8103], ["O", 0.3267, 0.0855, 0.7953], ["O", 0.0201, 0.0198, 0.6342], ["Y", 0.7167, 0.2052, 0.6592], ["Mg", 0.3148, 0.2957, 0.9456], ["O", 0.4716, 0.6575, 0.6813], ["O", 0.1469, 0.8229, 0.9605], ["Y", 0.9942, 0.1467, 0.9295], ["Y", 0.6394, 0.9629, 0.9412], ["O", 0.3339, 0.6774, 0.9615], ["Mg", 0.9782, 0.9709, 0.7086], ["O", 0.3557, 0.1726, 0.6369], ["O", 0.1885, 0.1647, 0.9159], ["O", 0.1925, 0.3369, 0.6355], ["O", 0.4312, 0.6187, 0.797], ["O", 0.3309, 0.8208, 0.7413], ["Y", 0.1112, 0.9833, 0.7678], ["Mg", 0.1919, 0.1798, 0.6541], ["Y", 0.5061, 0.438, 0.8599], ["O", 0.0645, 0.3348, 0.8436], ["O", 0.7128, 0.8615, 0.7856], ["O", 0.3272, 0.2399, 0.8541], ["O", 0.966, 0.7849, 0.7896], ["Mg", 0.3689, 0.0143, 0.6563], ["O", 0.0746, 0.1201, 0.7366], ["Mg", 0.0088, 0.2213, 0.8098], ["O", 0.3546, 0.8479, 0.6799], ["Y", 0.9773, 0.6514, 0.9313], ["Y", 0.241, 0.5288, 0.8294], ["O", 0.1309, 0.4038, 0.785], ["Y", 0.9629, 0.4091, 0.8719], ["Mg", 0.2148, 0.0884, 0.8291], ["O", 0.5429, 0.0009, 0.7948], ["O", 0.1792, 0.6767, 0.9146], ["O", 0.847, 0.1584, 0.6345], ["O", 0.6246, 0.0331, 0.7341], ["Mg", 0.4987, 0.6768, 0.8956], ["O", 0.5993, 0.2458, 0.7608], ["O", 0.0457, 0.0644, 0.8077], ["Mg", 0.4786, 0.82, 0.6485], ["O", 0.1844, 0.4715, 0.7242], ["O", 0.8591, 0.6977, 0.6387], ["Mg", 0.6332, 0.4826, 0.9349], ["O", 0.3208, 0.9938, 0.9111], ["Y", 0.2771, 0.6254, 0.763], ["Mg", 0.4902, 0.1445, 0.9398], ["Y", 0.2889, 0.8283, 0.8797], ["O", 0.8288, 0.1566, 0.9599], ["O", 0.8424, 0.2083, 0.7897], ["O", 0.8057, 0.6407, 0.9586], ["O", 0.6404, 0.623, 0.8976], ["O", 0.4216, 0.5875, 0.8587], ["O", 0.49, 0.8414, 0.9044], ["Mg", 0.5894, 0.6724, 0.7692], ["O", 0.9705, 0.5254, 0.7471]]}, "structure_after_r2scan": {"lattice_angstrom": [[9.567, 5.524, 0.0], [-9.567, 5.524, 0.0], [0.0, 0.0, 47.027]], "sites_fractional": [["Ga", 0.0029, 0.5041, 0.5985], ["Ga", 0.1749, 0.8391, 0.5962], ["Ga", 0.0082, 0.0076, 0.5946], ["Ga", 0.171, 0.3367, 0.5974], ["Ga", 0.3306, 0.6649, 0.5947], ["Ga", 0.3407, 0.1716, 0.5973], ["Ga", 0.5061, 0.5048, 0.5971], ["Ga", 0.6673, 0.8352, 0.5951], ["Ga", 0.5088, 0.0069, 0.5963], ["Ga", 0.675, 0.3435, 0.5971], ["Ga", 0.841, 0.6743, 0.5984], ["Ga", 0.8418, 0.1721, 0.596], ["N", 0.1673, 0.6699, 0.5824], ["N", 0.3413, 0.0061, 0.583], ["N", 0.1753, 0.1724, 0.5825], ["N", 0.3393, 0.5027, 0.5827], ["N", 0.5006, 0.8358, 0.5827], ["N", 0.5063, 0.3383, 0.5836], ["N", 0.6732, 0.6706, 0.5834], ["N", 0.8368, 0.0023, 0.5825], ["N", 0.6743, 0.1752, 0.5835], ["N", 0.8385, 0.5081, 0.5835], ["N", 0.0062, 0.838, 0.5833], ["N", 0.0062, 0.3397, 0.5833], ["Ga", 0.1659, 0.6666, 0.5414], ["Ga", 0.3343, 0.0009, 0.5416], ["Ga", 0.1685, 0.1681, 0.5414], ["Ga", 0.334, 0.4997, 0.5415], ["Ga", 0.4997, 0.8337, 0.5412], ["Ga", 0.5008, 0.3339, 0.5419], ["Ga", 0.6678, 0.6667, 0.5417], ["Ga", 0.8338, 0.0005, 0.5411], ["Ga", 0.6677, 0.1682, 0.5417], ["Ga", 0.8344, 0.5014, 0.542], ["Ga", 0.0003, 0.8331, 0.5416], ["Ga", 0.0014, 0.3349, 0.5419], ["N", 0.0, 0.5, 0.5278], ["N", 0.1667, 0.8333, 0.5278], ["N", 0.0, 0.0, 0.5278], ["N", 0.1667, 0.3333, 0.5278], ["N", 0.3333, 0.6667, 0.5278], ["N", 0.3333, 0.1667, 0.5278], ["N", 0.5, 0.5, 0.5278], ["N", 0.6667, 0.8333, 0.5278], ["N", 0.5, 0.0, 0.5278], ["N", 0.6667, 0.3333, 0.5278], ["N", 0.8333, 0.6667, 0.5278], ["N", 0.8333, 0.1667, 0.5278], ["Ga", 0.0, 0.5, 0.4862], ["Ga", 0.1667, 0.8333, 0.4862], ["Ga", 0.0, 0.0, 0.4862], ["Ga", 0.1667, 0.3333, 0.4862], ["Ga", 0.3333, 0.6667, 0.4862], ["Ga", 0.3333, 0.1667, 0.4862], ["Ga", 0.5, 0.5, 0.4862], ["Ga", 0.6667, 0.8333, 0.4862], ["Ga", 0.5, 0.0, 0.4862], ["Ga", 0.6667, 0.3333, 0.4862], ["Ga", 0.8333, 0.6667, 0.4862], ["Ga", 0.8333, 0.1667, 0.4862], ["N", 0.1667, 0.6667, 0.4726], ["N", 0.3333, 1.0, 0.4726], ["N", 0.1667, 0.1667, 0.4726], ["N", 0.3333, 0.5, 0.4726], ["N", 0.5, 0.8333, 0.4726], ["N", 0.5, 0.3333, 0.4726], ["N", 0.6667, 0.6667, 0.4726], ["N", 0.8333, 1.0, 0.4726], ["N", 0.6667, 0.1667, 0.4726], ["N", 0.8333, 0.5, 0.4726], ["N", 0.0, 0.8333, 0.4726], ["N", 1.0, 0.3333, 0.4726], ["Ga", 0.1667, 0.6667, 0.4309], ["Ga", 0.3333, 1.0, 0.4309], ["Ga", 0.1667, 0.1667, 0.4309], ["Ga", 0.3333, 0.5, 0.4309], ["Ga", 0.5, 0.8333, 0.4309], ["Ga", 0.5, 0.3333, 0.4309], ["Ga", 0.6667, 0.6667, 0.4309], ["Ga", 0.8333, 1.0, 0.4309], ["Ga", 0.6667, 0.1667, 0.4309], ["Ga", 0.8333, 0.5, 0.4309], ["Ga", 0.0, 0.8333, 0.4309], ["Ga", 1.0, 0.3333, 0.4309], ["N", 0.0, 0.5, 0.4173], ["N", 0.1667, 0.8333, 0.4173], ["N", 0.0, 0.0, 0.4173], ["N", 0.1667, 0.3333, 0.4173], ["N", 0.3333, 0.6667, 0.4173], ["N", 0.3333, 0.1667, 0.4173], ["N", 0.5, 0.5, 0.4173], ["N", 0.6667, 0.8333, 0.4173], ["N", 0.5, 0.0, 0.4173], ["N", 0.6667, 0.3333, 0.4173], ["N", 0.8333, 0.6667, 0.4173], ["N", 0.8333, 0.1667, 0.4173], ["Ga", 0.0, 0.5, 0.3757], ["Ga", 0.1667, 0.8333, 0.3757], ["Ga", 0.0, 0.0, 0.3757], ["Ga", 0.1667, 0.3333, 0.3757], ["Ga", 0.3333, 0.6667, 0.3757], ["Ga", 0.3333, 0.1667, 0.3757], ["Ga", 0.5, 0.5, 0.3757], ["Ga", 0.6667, 0.8333, 0.3757], ["Ga", 0.5, 0.0, 0.3757], ["Ga", 0.6667, 0.3333, 0.3757], ["Ga", 0.8333, 0.6667, 0.3757], ["Ga", 0.8333, 0.1667, 0.3757], ["N", 0.1667, 0.6667, 0.3621], ["N", 0.3333, 1.0, 0.3621], ["N", 0.1667, 0.1667, 0.3621], ["N", 0.3333, 0.5, 0.3621], ["N", 0.5, 0.8333, 0.3621], ["N", 0.5, 0.3333, 0.3621], ["N", 0.6667, 0.6667, 0.3621], ["N", 0.8333, 1.0, 0.3621], ["N", 0.6667, 0.1667, 0.3621], ["N", 0.8333, 0.5, 0.3621], ["N", 0.0, 0.8333, 0.3621], ["N", 1.0, 0.3333, 0.3621], ["H", 0.3333, 1.0, 0.3404], ["H", 0.1667, 0.1667, 0.3404], ["H", 0.3333, 0.5, 0.3404], ["H", 0.5, 0.8333, 0.3404], ["H", 0.6667, 0.6667, 0.3404], ["H", 0.6667, 0.1667, 0.3404], ["H", 0.8333, 0.5, 0.3404], ["H", 0.0, 0.8333, 0.3404], ["H", 1.0, 0.3333, 0.3404], ["Ga", 0.9939, 0.4959, 0.0007], ["Ga", 0.1575, 0.8278, 1.0], ["Ga", 0.9959, 0.9966, 0.0001], ["Ga", 0.1619, 0.3281, 0.0008], ["Ga", 0.3324, 0.6663, 0.0002], ["Ga", 0.3302, 0.1596, 0.0007], ["Ga", 0.4927, 0.494, 0.9972], ["Ga", 0.6641, 0.826, 0.0016], ["Ga", 0.4917, 0.995, 0.0018], ["Ga", 0.6594, 0.3289, 0.9979], ["Ga", 0.8229, 0.6572, 0.9992], ["Ga", 0.8291, 0.162, 1.0], ["N", 0.1618, 0.6629, 0.0136], ["N", 0.3248, 0.9922, 0.0147], ["N", 0.1635, 0.1624, 0.0137], ["N", 0.3295, 0.4969, 0.013], ["N", 0.4987, 0.8311, 0.0142], ["N", 0.4958, 0.3298, 0.0131], ["N", 0.6584, 0.6566, 0.0136], ["N", 0.8306, 0.9974, 0.0141], ["N", 0.6621, 0.164, 0.013], ["N", 0.8266, 0.4939, 0.0131], ["N", 0.9902, 0.8261, 0.0133], ["N", 0.9955, 0.3294, 0.0136], ["Ga", 0.1663, 0.6665, 0.055], ["Ga", 0.332, 0.9991, 0.0557], ["Ga", 0.1664, 0.1661, 0.0552], ["Ga", 0.3338, 0.4999, 0.0547], ["Ga", 0.4999, 0.8331, 0.0555], ["Ga", 0.5001, 0.3337, 0.0545], ["Ga", 0.6653, 0.6645, 0.055], ["Ga", 0.8334, 0.0001, 0.0553], ["Ga", 0.6664, 0.1672, 0.0548], ["Ga", 0.832, 0.4992, 0.0548], ["Ga", 0.9985, 0.8322, 0.0549], ["Ga", 0.9995, 0.3329, 0.0552], ["N", 0.0, 0.5, 0.0688], ["N", 0.1667, 0.8333, 0.0688], ["N", 0.0, 0.0, 0.0688], ["N", 0.1667, 0.3333, 0.0688], ["N", 0.3333, 0.6667, 0.0688], ["N", 0.3333, 0.1667, 0.0688], ["N", 0.5, 0.5, 0.0688], ["N", 0.6667, 0.8333, 0.0688], ["N", 0.5, 0.0, 0.0688], ["N", 0.6667, 0.3333, 0.0688], ["N", 0.8333, 0.6667, 0.0688], ["N", 0.8333, 0.1667, 0.0688], ["Ga", 0.0, 0.5, 0.1105], ["Ga", 0.1667, 0.8333, 0.1105], ["Ga", 0.0, 0.0, 0.1105], ["Ga", 0.1667, 0.3333, 0.1105], ["Ga", 0.3333, 0.6667, 0.1105], ["Ga", 0.3333, 0.1667, 0.1105], ["Ga", 0.5, 0.5, 0.1105], ["Ga", 0.6667, 0.8333, 0.1105], ["Ga", 0.5, 0.0, 0.1105], ["Ga", 0.6667, 0.3333, 0.1105], ["Ga", 0.8333, 0.6667, 0.1105], ["Ga", 0.8333, 0.1667, 0.1105], ["N", 0.1667, 0.6667, 0.1241], ["N", 0.3333, 1.0, 0.1241], ["N", 0.1667, 0.1667, 0.1241], ["N", 0.3333, 0.5, 0.1241], ["N", 0.5, 0.8333, 0.1241], ["N", 0.5, 0.3333, 0.1241], ["N", 0.6667, 0.6667, 0.1241], ["N", 0.8333, 1.0, 0.1241], ["N", 0.6667, 0.1667, 0.1241], ["N", 0.8333, 0.5, 0.1241], ["N", 0.0, 0.8333, 0.1241], ["N", 1.0, 0.3333, 0.1241], ["Ga", 0.1667, 0.6667, 0.1657], ["Ga", 0.3333, 1.0, 0.1657], ["Ga", 0.1667, 0.1667, 0.1657], ["Ga", 0.3333, 0.5, 0.1657], ["Ga", 0.5, 0.8333, 0.1657], ["Ga", 0.5, 0.3333, 0.1657], ["Ga", 0.6667, 0.6667, 0.1657], ["Ga", 0.8333, 1.0, 0.1657], ["Ga", 0.6667, 0.1667, 0.1657], ["Ga", 0.8333, 0.5, 0.1657], ["Ga", 0.0, 0.8333, 0.1657], ["Ga", 1.0, 0.3333, 0.1657], ["N", 0.0, 0.5, 0.1793], ["N", 0.1667, 0.8333, 0.1793], ["N", 0.0, 0.0, 0.1793], ["N", 0.1667, 0.3333, 0.1793], ["N", 0.3333, 0.6667, 0.1793], ["N", 0.3333, 0.1667, 0.1793], ["N", 0.5, 0.5, 0.1793], ["N", 0.6667, 0.8333, 0.1793], ["N", 0.5, 0.0, 0.1793], ["N", 0.6667, 0.3333, 0.1793], ["N", 0.8333, 0.6667, 0.1793], ["N", 0.8333, 0.1667, 0.1793], ["Ga", 0.0, 0.5, 0.2209], ["Ga", 0.1667, 0.8333, 0.2209], ["Ga", 0.0, 0.0, 0.2209], ["Ga", 0.1667, 0.3333, 0.2209], ["Ga", 0.3333, 0.6667, 0.2209], ["Ga", 0.3333, 0.1667, 0.2209], ["Ga", 0.5, 0.5, 0.2209], ["Ga", 0.6667, 0.8333, 0.2209], ["Ga", 0.5, 0.0, 0.2209], ["Ga", 0.6667, 0.3333, 0.2209], ["Ga", 0.8333, 0.6667, 0.2209], ["Ga", 0.8333, 0.1667, 0.2209], ["N", 0.1667, 0.6667, 0.2345], ["N", 0.3333, 1.0, 0.2345], ["N", 0.1667, 0.1667, 0.2345], ["N", 0.3333, 0.5, 0.2345], ["N", 0.5, 0.8333, 0.2345], ["N", 0.5, 0.3333, 0.2345], ["N", 0.6667, 0.6667, 0.2345], ["N", 0.8333, 1.0, 0.2345], ["N", 0.6667, 0.1667, 0.2345], ["N", 0.8333, 0.5, 0.2345], ["N", 0.0, 0.8333, 0.2345], ["N", 1.0, 0.3333, 0.2345], ["H", 0.3333, 1.0, 0.2562], ["H", 0.1667, 0.1667, 0.2562], ["H", 0.3333, 0.5, 0.2562], ["H", 0.5, 0.8333, 0.2562], ["H", 0.6667, 0.6667, 0.2562], ["H", 0.6667, 0.1667, 0.2562], ["H", 0.8333, 0.5, 0.2562], ["H", 0.0, 0.8333, 0.2562], ["H", 1.0, 0.3333, 0.2562], ["O", 0.3276, 0.3357, 0.6856], ["Y", 0.813, 0.8027, 0.8785], ["O", 0.1874, 0.8528, 0.6357], ["Mg", 0.7504, 0.5661, 0.806], ["O", 0.7946, 0.9718, 0.9073], ["O", 0.0011, 0.523, 0.6367], ["O", 0.1902, 0.9104, 0.8444], ["O", 0.6631, 0.5544, 0.7679], ["Mg", 0.3119, 0.154, 0.891], ["O", 0.823, 0.4611, 0.9063], ["O", 0.5786, 0.3928, 0.8202], ["O", 0.8265, 0.7077, 0.8382], ["Mg", 0.8559, 0.8735, 0.8115], ["O", 0.9945, 0.9923, 0.9607], ["Y", 0.833, 0.6102, 0.7346], ["Y", 0.6766, 0.2488, 0.8124], ["O", 0.0356, 0.6478, 0.6885], ["Y", 0.1862, 0.8521, 0.7108], ["O", 0.3166, 0.6545, 0.634], ["O", 0.7224, 0.9007, 0.8476], ["O", 0.6493, 0.1483, 0.9145], ["O", 0.4752, 0.4693, 0.958], ["O", 0.5223, 0.0098, 0.636], ["O", 0.9597, 0.8266, 0.9122], ["Y", 0.1635, 0.5013, 0.9394], ["Mg", 0.3487, 0.9422, 0.8165], ["O", 0.1447, 0.0121, 0.684], ["Mg", 0.1586, 0.9916, 0.9392], ["O", 0.9836, 0.4869, 0.9607], ["Y", 0.5162, 0.3476, 0.6661], ["O", 0.3365, 0.3485, 0.7451], ["Mg", 0.0085, 0.4747, 0.7103], ["O", 0.6525, 0.3241, 0.9581], ["O", 0.3284, 0.1458, 0.9617], ["O", 0.516, 0.5131, 0.6368], ["O", 0.4605, 0.6641, 0.74], ["O", 0.6585, 0.8392, 0.6346], ["Mg", 0.7007, 0.0323, 0.7708], ["Mg", 0.1423, 0.3142, 0.749], ["O", 0.7248, 0.2399, 0.8577], ["Mg", 0.6571, 0.2971, 0.8917], ["Y", 0.6766, 0.6938, 0.666], ["O", 0.9941, 0.3354, 0.9116], ["Mg", 0.8644, 0.54, 0.661], ["Y", 0.6564, 0.0219, 0.8764], ["Y", 0.0389, 0.7079, 0.823], ["O", 0.6913, 0.3628, 0.6375], ["Mg", 0.3667, 0.4959, 0.714], ["O", 0.2865, 0.0468, 0.7381], ["Mg", 0.0341, 0.8699, 0.6513], ["Y", 0.5394, 0.8238, 0.819], ["O", 0.5237, 0.171, 0.686], ["Mg", 0.8412, 0.9955, 0.6477], ["O", 0.8109, 0.9033, 0.6846], ["Mg", 0.2612, 0.1842, 0.7162], ["O", 0.2401, 0.7273, 0.8044], ["O", 0.8211, 0.3279, 0.6973], ["Y", 0.4865, 0.8329, 0.7133], ["Mg", 0.4382, 0.0297, 0.7585], ["O", 0.4735, 0.9861, 0.9624], ["O", 0.7074, 0.5378, 0.6911], ["Mg", 0.3407, 0.5028, 0.6523], ["O", 0.1584, 0.3212, 0.9608], ["Mg", 0.6517, 0.2191, 0.7216], ["Y", 0.4646, 0.3254, 0.7764], ["Mg", 0.833, 0.8239, 0.9445], ["O", 0.4612, 0.9249, 0.8497], ["Mg", 0.8164, 0.3157, 0.9394], ["O", 0.9859, 0.8284, 0.7302], ["O", 0.1164, 0.6142, 0.8564], ["Mg", 0.3096, 0.8289, 0.9425], ["Mg", 0.1688, 0.6794, 0.6539], ["O", 0.5009, 0.3198, 0.9021], ["Mg", 0.9423, 0.411, 0.7795], ["O", 0.6773, 0.8225, 0.963], ["O", 0.8676, 0.475, 0.8104], ["O", 0.316, 0.0879, 0.7956], ["O", 0.0169, 0.0188, 0.6341], ["Y", 0.7134, 0.2048, 0.6596], ["Mg", 0.3135, 0.2978, 0.9454], ["O", 0.4685, 0.6596, 0.6816], ["O", 0.1443, 0.8242, 0.9606], ["Y", 0.9891, 0.148, 0.9298], ["Y", 0.6356, 0.9638, 0.9412], ["O", 0.3286, 0.6774, 0.9614], ["Mg", 0.9715, 0.9723, 0.7084], ["O", 0.3534, 0.1723, 0.6371], ["O", 0.1834, 0.1663, 0.9162], ["O", 0.1914, 0.3362, 0.6355], ["O", 0.421, 0.6176, 0.7984], ["O", 0.3217, 0.8206, 0.7414], ["Y", 0.1024, 0.9853, 0.7678], ["Mg", 0.189, 0.1786, 0.654], ["Y", 0.4928, 0.4367, 0.8608], ["O", 0.0515, 0.3347, 0.8435], ["O", 0.7018, 0.8621, 0.7859], ["O", 0.3154, 0.2384, 0.8546], ["O", 0.9576, 0.786, 0.7891], ["Mg", 0.367, 0.0142, 0.6563], ["O", 0.0653, 0.1209, 0.7367], ["Mg", 0.9982, 0.2215, 0.8098], ["O", 0.3476, 0.8463, 0.6801], ["Y", 0.9736, 0.6531, 0.9316], ["Y", 0.2292, 0.529, 0.83], ["O", 0.1199, 0.4035, 0.785], ["Y", 0.9524, 0.4093, 0.8722], ["Mg", 0.203, 0.0882, 0.8294], ["O", 0.5326, 0.0029, 0.7949], ["O", 0.1732, 0.6763, 0.9144], ["O", 0.8438, 0.1588, 0.6349], ["O", 0.6155, 0.0324, 0.7343], ["Mg", 0.4898, 0.6778, 0.8958], ["O", 0.5914, 0.2474, 0.7609], ["O", 0.0339, 0.0639, 0.8079], ["Mg", 0.4758, 0.8179, 0.6491], ["O", 0.1769, 0.4729, 0.7242], ["O", 0.8555, 0.6985, 0.6388], ["Mg", 0.6321, 0.4823, 0.9358], ["O", 0.3132, 0.9926, 0.9112], ["Y", 0.2668, 0.6255, 0.7635], ["Mg", 0.4867, 0.1463, 0.9401], ["Y", 0.2782, 0.8284, 0.8794], ["O", 0.8247, 0.1569, 0.9602], ["O", 0.8312, 0.2081, 0.7901], ["O", 0.8039, 0.6426, 0.9592], ["O", 0.6321, 0.6251, 0.897], ["O", 0.3992, 0.577, 0.8611], ["O", 0.4829, 0.8435, 0.9048], ["Mg", 0.5776, 0.6709, 0.7703], ["O", 0.9638, 0.5284, 0.7476]]}, "definitions": "The barrier for holes is the channel's valence edge less the insulator's, and that for electrons is the insulator's conduction edge less the channel's. By our own rule, the glass's valence edge passes over one filled level for every 20 anions, which in oxides usually puts it 0.2 to 0.7 eV under the highest, and with nitrogen can put it further. Its conduction edge passes over up to as many empty levels that are spread over fewer than ten atoms.", "notes_on_the_results": {"known_limit": "Against 12 measured cases on GaN and SiC, ten of this method's conduction edges were within about 0.8 eV, as often high as low. MgO's was about 3 eV too low, and that of an oxide of Al and Ti 1.5 eV too high. So a change in the barrier for electrons between insulators was no better than predicting none. "}, "run_times": ["r²SCAN and HSE06 on the channel's crystal (4 atoms): 11 s on 16 vCPUs (Intel Xeon).", "melt, quench and vibrations of the glass with PET-MAD, 6 runs (110 atoms): 3,032 to 3,095 s each on 4 vCPUs (AMD EPYC).", "r²SCAN relaxation of the glass in the DFT code, 6 runs (110 atoms): 83 to 278 s each on 16 vCPUs (AMD EPYC, Intel Xeon).", "levels of the glass in the DFT code, once with HSE06 and twice with dielectric-dependent PBE0, 6 runs (110 atoms): 227 to 669 s each on 16 vCPUs (AMD EPYC, Intel Xeon).", "melt and quench of the insulator on the channel with PET-MAD, 10 runs (298 atoms): 686 to 2,311 s each on 16 vCPUs (AMD EPYC, Intel Xeon).", "r²SCAN relaxation of the stack in the DFT code, 10 runs (388 atoms): 307 to 519 s each on 16 vCPUs (AMD EPYC, Intel Xeon)."]}